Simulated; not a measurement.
{"molecule": "BH(OMe)2", "what": "The cross section and rate for the ionisation of dimethoxyborane by electrons, with its polarisability, in the gas", "formula": "C2H7BO2", "ligands": {"OMe": "methoxo"}, "about": "Each species is calculated as one molecule in vacuum, in its lowest form found. Molecules are chosen to fill series, and some have never been made.", "series": ["The ions of MH(OMe)2, in the gas", "The ions of B(OMe)2X, in the gas", "The ions of BHX2, in the gas", "The ions of BH₃₋ₙ(OMe)ₙ, in the gas", "The ions of BH(OMe)ₙ, in the gas"], "method": {"structure": "The lowest form found of the neutral, a singlet, from starts that the learned potential OrbMol-v2 proposed. It was relaxed in ωB97X-D3(BJ), in PySCF.", "cross_section": "The binary-encounter-Bethe (BEB) model of Kim and Rudd (Phys. Rev. A 50, 3954), a formula with no fitted constant, on the binding and kinetic energies of Hartree–Fock orbitals from PySCF 2.15.1. Those are in def2-TZVP. The level with the largest share (99%) of the orbital that ωB97X-D3(BJ)'s ion lacks is moved to ωB97M-V's vertical ionisation energy, as is any that lies above that, and the others keep Hartree–Fock's energies, which are often too deep. The rates depend strongly on those levels, so they're rougher than the peak. It's the total over all the ions that a collision gives, but leaves out excitation followed by autoionisation. Orbitals of like energies are listed together.", "on_G₀W₀'s_levels": "The same sum, on ωB97X-D3(BJ)'s orbitals in that basis, with their binding energies from PySCF's G₀W₀ (density-fitted, by analytic continuation), and with no level moved. Each estimates a band of the photoelectron spectrum, without spin–orbit coupling, though beyond about 20 eV a real band often breaks up into satellites. Levels that DFT puts deeper than 40 eV only keep DFT's energies, and are marked so. A level's make-up is Löwdin's, in the free atoms' orbitals.", "dipole_and_polarisability": "ωB97M-V without its VV10 term, in PySCF, with all electrons in x2c-TZVPPall and diffuse functions. The polarisability is the electronic part alone, from the dipole in small static fields."}, "checks_against_measurements": ["On 13 measured peak cross sections of main-group molecules (etchants, CO2 and halides of Si, Ga, Ge and Sn), BEB on Hartree–Fock's levels is off by a mean of 1.54 Å² (20.6%), and it misses the limits that were set beforehand (20% in values, 50% in their differences, and 85% of those with the right sign). Its mean signed error is -9.8%, and its largest is 3.71 Å². Its differences between related molecules are 38% off, and 10 of the 11 that are clearly not zero have the right sign. On those 13, BEB on G₀W₀'s levels is off by 22.7%, and misses the limits too. On 7 more (alcohols, oxides of nitrogen and C2H2), which are too few to judge, the two are off by 12.5% and 20.6%, or 16.1% and 19.5% with a rough value for SiMe4.", "The rates, and the cross sections away from the peak, aren't checked.", "On 240 measured photoelectron bands up to 20 eV, of 50 small closed-shell molecules with no metal (matched in order), G₀W₀ is off by a mean of 0.24 eV (1.6%) and at most 1.0 eV, which passes the limit of 3% that was set beforehand. On 58 measured first bands of closed shells, many with heavy atoms, G₀W₀ is off by a mean of 0.15 eV (1.3%) and at most 0.5 eV, which passes the limit of 3% that was set beforehand. Radicals' aren't checked.", "On 16 measured polarisabilities (of hydrides, halides, three metallocenes and OsO4), ωB97M-V is off by a mean of 0.31 Å³ (3.6%), which passes the limit of 6% that was set beforehand, as do its trends. It had no case like this one, so this counts as unchecked."], "vertical_ionisation_energy_eV": {"ωB97M-V": 10.69, "PBE0-D3(BJ)": 10.39, "r²SCAN-D4": 10.14, "B2GP-PLYP-D3(BJ)": 10.78, "CCSD(T)": 10.89}, "Hartree–Fock_orbitals_[binding_eV,kinetic_eV,electrons]": [[12.2, 54.8, 2, "moved to the ionisation energy"], [12.9, 47.3, 2], [13.3, 43.5, 2], [13.5, 49.2, 2], [14.4, 34.1, 2], [16.1, 41.6, 2], [16.8, 34.5, 2], [17.6, 36.7, 2], [17.8, 41.5, 2], [18.5, 43.8, 2], [19.8, 47.0, 2], [25.5, 42.5, 4], [36.7, 72.1, 2], [37.7, 69.1, 2], [207.6, 296.6, 2], [306.8, 436.0, 4], [559.4, 794.3, 4]], "BEB_cross_section_Å²": {"12 eV": 0.105, "15 eV": 0.674, "20 eV": 2.48, "30 eV": 5.87, "50 eV": 9.08, "70 eV": 10.1, "100 eV": 10.1, "200 eV": 8.42, "500 eV": 5.12, "1000 eV": 3.14}, "its_peak": {"eV": 86, "Å²": 10.2}, "BEB_rate_coefficient_for_Maxwellian_electrons_m³_per_s": {"kT = 2 eV": {"value": 1e-16, "with_the_methods'_highest_and_lowest_ionisation_energies": [9.5e-17, 1.2e-16]}, "kT = 3 eV": {"value": 1.1e-15, "with_the_methods'_highest_and_lowest_ionisation_energies": [1e-15, 1.2e-15]}, "kT = 5 eV": {"value": 8.9e-15, "with_the_methods'_highest_and_lowest_ionisation_energies": [8.8e-15, 9.4e-15]}, "kT = 10 eV": {"value": 5.7e-14, "with_the_methods'_highest_and_lowest_ionisation_energies": [5.6e-14, 5.8e-14]}}, "on_G₀W₀'s_levels": {"G₀W₀_levels_[binding_eV,kinetic_eV,electrons,make-up]": [[11.1, 58.5, 2, "76% O 2p"], [11.8, 51.9, 2, "55% O 2p, 25% H 1s"], [12.3, 55.2, 2, "61% O 2p"], [12.4, 44.7, 2, "45% O 2p, 21% H 1s"], [13.7, 33.7, 2, "39% H 1s, 26% C 2p"], [15.2, 39.2, 2, "45% C 2p, 26% O 2p"], [15.7, 33.1, 2, "50% C 2p, 25% H 1s"], [16.2, 34.9, 2, "39% C 2p, 33% O 2p"], [16.6, 38.5, 2, "36% O 2p, 25% C 2p"], [17.0, 45.2, 2, "47% O 2p, 30% C 2p"], [18.2, 46.9, 2, "41% O 2p, 23% C 2p"], [23.0, 44.5, 4, "38% C 2s, 30% H 1s"], [31.4, 72.5, 2, "64% O 2s"], [32.3, 69.3, 2, "63% O 2s"], [187.0, 296.1, 2, "99% B 1s", "DFT's"], [280.8, 435.6, 4, "99% C 1s", "DFT's"], [523.1, 793.8, 4, "100% O 1s", "DFT's"]], "BEB_cross_section_Å²": {"12 eV": 0.0762, "15 eV": 0.9, "20 eV": 3.14, "30 eV": 6.87, "50 eV": 10.3, "70 eV": 11.2, "100 eV": 11.2, "200 eV": 9.23, "500 eV": 5.57, "1000 eV": 3.42}, "its_peak": {"eV": 83, "Å²": 11.3}, "BEB_rate_coefficient_for_Maxwellian_electrons_m³_per_s": {"kT = 2 eV": 1.3e-16, "kT = 3 eV": 1.4e-15, "kT = 5 eV": 1.1e-14, "kT = 10 eV": 6.7e-14}, "agreement": "Its first level, at 11.05 eV, is 3% above ωB97M-V's vertical ionisation energy. Its peak is 11% above that on Hartree–Fock's levels, and its rate at kT = 3 eV is 26% above theirs."}, "in_ωB97M-V": {"dipole_moment_D": 1.58, "mean_polarisability_Å³": 7.37}, "atoms_in_ωB97X-D3(BJ)_Å": "B 0.000 0.000 0.000; H -0.446 -0.684 -0.879; C 0.597 0.250 2.321; O 0.078 -0.528 1.247; H 0.000 1.153 2.472; H 1.631 0.544 2.125; H 0.558 -0.367 3.219; C 0.350 1.852 -1.524; O 0.422 1.275 -0.230; H -0.272 2.749 -1.479; H 1.355 2.134 -1.845; H -0.077 1.154 -2.249", "run_times": ["ωB97X-D3(BJ) relaxations of a neutral species, with its vibrations, and its single points in four functionals and with spin–orbit coupling, and its ions at that structure, its Hartree–Fock orbitals and its dipole in small fields, in PySCF (12 atoms): 732 s on 4 vCPUs (AMD EPYC).", "ωB97X-D3(BJ) single points of a neutral and its cation, with the neutral's Hartree–Fock orbitals and G0W0 levels, in PySCF (12 atoms): 37 s on 4 vCPUs (AMD EPYC)."]}